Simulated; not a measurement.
{"formula": "Zn3CrN4", "space_group": "Pmn2_1", "property": "elastic stiffness", "method": {"name": "r²SCAN, from the stresses under strains of about 1% with the atoms relaxed, at 0 K", "program": "dft", "known_error": "In our tests of r²SCAN on semiconductors and insulators without moments, the bulk modulus was typically 6% from the measured one (167 crystals), and the shear modulus 4%, mostly too high (57)."}, "notes": ["The constants are the independent ones, in Voigt's notation, with x along a and y in the plane of a and b.", "The first three moduli are a polycrystal's, as Hill's means of Reuss's and Voigt's bounds, and they give the sound speeds and the Debye temperature. The hydrostatic bulk modulus is a single crystal's, in the limit of zero pressure. The minimum conductivity is Cahill's estimate of what vibrations alone would carry in the same solid fully disordered, at high temperature, and isn't the crystal's.", "An elastically stable crystal can still have unstable vibrations.", "The remaining notes are on the crystal's structure and ground state.", "The gap in r²SCAN is typically 20 to 30% too narrow, by our tests."], "values": {"bulk_modulus_GPa": 169, "shear_modulus_GPa": 68.8, "young_modulus_GPa": 182, "poisson_ratio": 0.32, "elastically_stable": true, "elastic_constants_GPa": {"C11": 260, "C12": 128, "C13": 111, "C22": 262, "C23": 109, "C33": 308, "C44": 61.0, "C55": 63.4, "C66": 63.3}, "density_g_per_cm3": 5.6, "hydrostatic_bulk_modulus_GPa": 169, "bulk_modulus_bounds_GPa": [169, 169], "shear_modulus_bounds_GPa": [67.9, 69.7], "universal_anisotropy_index": 0.14, "bulk_over_shear_modulus": 2.46, "young_moduli_along_x_y_z_GPa": [185, 188, 246], "linear_compressibilities_along_x_y_z_per_TPa": [2.08, 2.07, 1.77], "longitudinal_sound_speed_km_per_s": 6.83, "transverse_sound_speed_km_per_s": 3.51, "mean_sound_speed_km_per_s": 3.93, "debye_temperature_K": 521, "minimum_lattice_thermal_conductivity_W_per_m_K": 1.5}, "structure": {"cell": {"a": 6.318, "b": 5.481, "c": 5.21}, "sites": [["Zn", "2a", 0, 0.1594, 0], ["Zn", "4b", 0.248, 0.3296, 0.4973], ["Cr", "2a", 0, 0.8273, 0.5013], ["N", "2a", 0, 0.1265, 0.6131], ["N", "2a", 0, 0.8252, 0.1707], ["N", "4b", 0.2284, 0.6779, 0.6124]], "relaxed_in": "r²SCAN", "starting_structure": "a calculated one from the Alexandria database"}, "ground_state": {"method": "r²SCAN", "program": "dft", "energy_above_hull_meV_per_atom": 0, "magnetic_order": "none"}, "run_times": {"this_property": ["r²SCAN relaxation in a fixed cell for the elastic constants, 7 runs (16 atoms, 96 k-points): from 11 s (2 steps) to 38 s (5 steps) on 16 vCPUs, summing to 2.6 min."]}}